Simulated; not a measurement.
{"formula": "CdC2O4", "space_group": "P2_1/c", "property": "lattice thermal conductivity", "of": {"temperature_K": 600}, "method": {"name": "the phonons' Boltzmann equation with three-phonon, four-phonon and isotope scattering, and wave-like tunnelling between branches, on forces from r²SCAN", "program": "The DFT code, phono3py 4.13 and FourPhonon 1.3, with our own scripts for the force constants", "known_error": "In our tests near 300 K, some in PBEsol, crystals that were too anharmonic for this method or had imaginary modes came out at 0.3 to 4 times the measured value."}, "notes": ["An element's sites are numbered in the order in which the structure lists them.", "Wavevectors q are in the reciprocal axes of the conventional cell.", "The remaining notes are on the crystal's structure and ground state.", "The gap in r²SCAN is typically 20 to 30% too narrow, by our tests."], "caution": "Some of these results are doubtful; see the notes after them.", "structure": {"cell": {"a": 5.829, "b": 5.295, "c": 6.356, "beta": 122.77}, "sites": [["Cd", "2a", 0, 0, 0], ["C", "4e", 0.4552, 0.1209, 0.5382], ["O", "4e", 0.2121, 0.1941, 0.3909], ["O", "4e", 0.3741, 0.7284, 0.7625]], "relaxed_in": "r²SCAN", "starting_structure": "a measured one from the Crystallography Open Database"}, "values": {"conductivity_W_per_m_K": null}, "ground_state": {"method": "r²SCAN", "program": "dft", "energy_above_hull_meV_per_atom": 86, "magnetic_order": "none"}, "notes_on_the_results": {"notes": ["The conductivity isn't settled, since the calculation gives its phonons a mean width of 9.2% of their frequencies, which is too wide for the method, whose limit is 8%. That width may be the method's error, since the crystal has stiff bonds, with phonons up to 1730 cm⁻¹, and where such bonds swing, as in a molecular ion, this method can overstate four-phonon scattering. Without four-phonon scattering, whose calculated rates are unsure once they are so high, the mean width would be 3.8%. The fitted force constants give no imaginary phonon.", "The solution itself came to 1.77 W/(m K), as a mean over directions. That and the figures below may be far off, and count as no values. In our tests, crystals that were too anharmonic mostly came out at 0.4 to 0.9 times their measured conductivities, but CuI at 4 times. The force constants were fitted to the forces in 100 randomly displaced supercells, with Born charges found by perturbation theory with r²SCAN.", "By direction, the solution came to 1.43 W/(m K) along a, 1.21 along b and 1.73 along c, and its principal values are 1.17, 1.21 and 2.93. The lowest lies 23° from a.", "The heat capacity is 2.85 MJ/(m³ K). In displacements as large as classical thermal motion's, the cubic forces are 18% of the harmonic ones. The strongest bonds set that figure, which says little of a loosely held atom. Over all the modes, most of which carry little heat, the phonons' widths are on average 9.2% of their frequencies, and would be 3.8% without four-phonon scattering. Four-phonon collisions make 29% of the scattering of those that carry the heat.", "Half of the heat is carried by phonons below 55 cm⁻¹, and nine tenths below 130, in a spectrum that reaches 1730 and whose widest gap runs from 909 to 1328. Half is carried by free paths of over 8.5 nm, in modes that hold 0.93% of the heat capacity. Half is carried by phonons that are faster than 2.8 km/s, and half by those that live longer than 2.5 ps. These medians follow whichever modes still carry the heat, so more scattering can raise them. Those figures are of the mean over directions. In the worst one, half of the heat is carried by modes that hold 0.49% of the heat capacity, and the carriers' velocities have a median component that way of 1.6 km/s, and their lifetimes a median of 3.0 ps. In the best, those are 0.63%, 3.0 km/s and 2.2 ps.", "By frequency, in steps of 20 cm⁻¹ from zero, the shares of the heat are 7, 25, 25, 16, 9, 7, 5, 3 and 1%, with 5% above 180. By branch, counted from the lowest at each wavevector, the first 6 carry 27, 25, 22, 6, 3 and 3%, and the other 36 together 14%.", "These are the 8 modes with the largest shares of the heat on this mesh of 567 wavevectors, each with its number of equivalent wavevectors, its frequency, speed and lifetime, and their joint share: branch 2 at q = (1/9, 1/9, −1/7), ×4, 26 cm⁻¹, 3.4 km/s, 15 ps, 3.3%; branch 3 at q = (1/9, 0, 0), ×2, 53 cm⁻¹, 7.2 km/s, 4.7 ps, 2.8%; branch 3 at q = (0, 1/9, 1/7), ×4, 63 cm⁻¹, 6.7 km/s, 3.1 ps, 2.8%; branch 1 at q = (0, 1/9, 0), ×2, 15 cm⁻¹, 2.2 km/s, 44 ps, 2.4%; branch 3 at q = (1/9, 1/9, 0), ×4, 57 cm⁻¹, 6.1 km/s, 2.9 ps, 2.2%; branch 1 at q = (1/9, 0, −1/7), ×2, 20 cm⁻¹, 2.8 km/s, 22 ps, 2.1%; branch 1 at q = (1/9, 1/9, 0), ×4, 20 cm⁻¹, 2.5 km/s, 15 ps, 1.9%; branch 1 at q = (0, 1/9, 1/7), ×4, 24 cm⁻¹, 2.7 km/s, 12 ps, 1.7%. The modes nearest Γ also stand for the longer waves that the mesh misses, so their shares, and those of the lowest frequencies, depend on the mesh. The four-phonon rates are sampled at random, so the lifetime and share of a mode that is scattered mostly that way can be far off.", "It would be 43% higher without four-phonon scattering, the same with one isotope of each element, and 1% higher by relaxation times. Tunnelling between modes gives 24% of it, or 0.42 W/(m K), which is left out of the shares of the heat above. Our own correction for the longest sound waves, which phono3py's mesh samples poorly, gives 10% of the conductivity. In grains of 100 nm, whose walls scatter every phonon, it is 1.58 W/(m K), or 89% as much. That includes 0.42 W/(m K) of tunnelling, which was calculated again with the walls' scattering added to the modes' widths. Of the heat in those grains, tunnelling aside, half is carried below 58 cm⁻¹ and nine tenths below 136, and the lowest three branches carry 71%. With tunnelling, the conductivity within such a grain is 1.30 W/(m K) along a, 1.05 along b and 1.54 along c. Tunnelling isn't calculated again for the mean values without four-phonon scattering and with one isotope of each element, but is held at 0.42 W/(m K).", "By the fitted force constants, the lowest optical mode at Γ is 82 cm⁻¹, with 73% of its kinetic energy on Cd and 20% on O (12% on O2); and the lowest mode of the waves that double the cell, at q = (1/2, 0, 0), is 33 cm⁻¹, with 81% of its kinetic energy on Cd and 18% on O (11% on O2). Under 40 cm⁻¹ the fit can be off by tens of cm⁻¹, and can hide a weak instability. A mode can be low because its atoms are heavy, so these shares needn't show which atom is held most loosely.", "At 600 K its phonons are strongly damped. Heat then also shifts their frequencies, which is left out, and can change the value by a third or more. The widths and the four-phonon share may be too high, and the conductivity too low, since the crystal has stiff bonds, with phonons up to 1730 cm⁻¹, and where such bonds swing, as in a molecular ion, this method can overstate four-phonon scattering.", "A separate calculation of its harmonic spectrum, by frozen waves, found no imaginary mode at its own wavevectors."]}, "run_times": {"this_property": ["Drawing of randomly displaced supercells: 2 s on 4 vCPUs (AMD EPYC).", "r²SCAN single point, 64 runs: from 8 s (56 atoms, 3 k-points) to 20 s (70 atoms, 4 k-points) on 4 vCPUs (AMD EPYC), summing to 15 min.", "r²SCAN single point, 40 runs: from 6 s (56 atoms, 2×2×2 k-mesh) to 19 s (70 atoms, 6 k-points) on 16 vCPUs, summing to 6.3 min.", "r²SCAN DFPT permittivity and Born charges with their ground state (14 atoms, 64 k-points, further k-points of its own for the field's response): 9 s on 16 vCPUs (AMD EPYC).", "phono3py and FourPhonon, phonon Boltzmann transport with three-phonon scattering and randomly sampled four-phonon processes, after a fit of force constants to given forces (14 atoms, 567 three-phonon q-points): 6.6 min on 16 vCPUs (AMD EPYC).", "Together these used 4.5 vCPU-hours."]}}